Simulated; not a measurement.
{"formula": "La4Ge3S12", "space_group": "R3c", "property": "Pockels effect", "method": {"name": "r²SCAN perturbation theory for χ⁽²⁾, the Raman tensors, the Born charges and the vibrations at Γ, in a clamped cell at 0 K and at low optical frequency", "program": "The DFT code, with our own scripts for combining those by Veithen, Gonze and Ghosez's formula", "known_error": "The error of these figures isn't known, since our tests against measurement counted no such run."}, "notes": ["The remaining notes are on the crystal's structure and ground state.", "The gap in r²SCAN is typically 20 to 30% too narrow, by our tests."], "caution": "Some of these results are doubtful; see the notes after them.", "values": {"largest_r_pm_per_V": null, "largest_n3r_pm_per_V": null, "largest_n3r_over_the_permittivity_along_the_field_pm_per_V": null}, "structure": {"cell": {"a": 19.599, "c": 8.142}, "sites": [["La", "6a", 0, 0, 0], ["La", "18b", 0.0032, 0.2311, 0.2056], ["Ge", "18b", 0.1462, 0.4667, 0.3222], ["S", "18b", 0.0633, 0.3946, 0.5182], ["S", "18b", 0.0857, 0.2011, 0.501], ["S", "18b", 0.1242, 0.0606, 0.7506], ["S", "18b", 0.1539, 0.3794, 0.1645]], "relaxed_in": "r²SCAN", "starting_structure": "a calculated one from the Materials Project"}, "ground_state": {"method": "r²SCAN", "program": "dft", "energy_above_hull_meV_per_atom": 0, "magnetic_order": "none"}, "notes_on_the_results": {"notes": ["This run failed a check, so its figures are only in these notes, as calculated, and aren't given as values. The polar vibrations' springs are so weak, above all that of the one at 22 cm⁻¹, that an error of 0.06 eV/Å² in the force constants could change the result by more than a quarter. That vibration's kinetic energy is 72% La and 22% S.", "The electrons' response keeps r²SCAN's own gap, which is about 2.4 eV on its k-mesh, though a mesh can miss the band edges. The cell is clamped, as above its acoustic resonances, so the part that a piezoelectric strain adds is left out.", "r in pm/V, with its electrons' and its ions' parts in brackets, and x along a and z along c: r₂₂ = +3.89 (+0.67, +3.22), r₁₃ = +1.00 (+0.38, +0.62), r₅₁ = +0.07 (+0.37, −0.30), r₃₃ = 0.00 (−0.25, +0.25), and symmetry gives the rest.", "The largest coefficient for any polarisation of the light and direction of the field is 4.02 pm/V, for light polarised along a and a field at θ = 76° from z and φ = −90° from x. The clamped permittivity along that field is 24.6.", "Of that coefficient, taken as positive, the electrons give +0.74 pm/V and the ions +3.28. The ions' largest part comes from the vibration at 22 cm⁻¹ (+2.89 pm/V, with its kinetic energy 72% on La and 22% on S). An assumed error of 0.06 eV/Å² in the force constants could change the largest r by about 1.32 pm/V.", "The electrons' refractive index n at low frequency is 2.530 for light polarised across c and 2.539 along it. A field E changes the refractive index n by −n³rE/2.", "The product n³r reaches 65.1 pm/V, for about the same light and field as r.", "The ratio of n³r to the clamped permittivity along the field reaches 2.70 pm/V, for light polarised along a and a field at θ = 61° from z and φ = −90° from x. There n is 2.530, the clamped permittivity is 23.3, and r is 3.89 pm/V, of which the electrons give +0.77 pm/V and the ions +3.12. The ions' largest part comes from the vibration at 22 cm⁻¹ (+2.61 pm/V, with its kinetic energy 72% on La and 22% on S). An assumed error of 0.06 eV/Å² in the force constants could change the r in the largest n³r over the permittivity by about 1.21 pm/V."]}, "run_times": {"this_property": ["r²SCAN DFPT Raman tensors and χ⁽²⁾ with their ground state (38 atoms, 3×3×3 k-mesh, further k-points of its own for the field's response): 4.6 min on 16 vCPUs (Intel Xeon).", "r²SCAN DFPT Γ-point phonons, permittivity and Born charges with their ground state (38 atoms, 20 k-points, further k-points of its own for the field's response): 3.9 min on 16 vCPUs (AMD EPYC).", "r²SCAN DFPT Γ-point phonons with their ground state (38 atoms, 112 k-points): 14 min on 16 vCPUs (AMD EPYC).", "Together these used 6.1 vCPU-hours."]}}